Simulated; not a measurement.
{"formula": "Y5In", "space_group": "Amm2", "property": "magnetic ground state among collinear orders", "method": {"name": "r²SCAN", "program": "dft", "known_error": "On metals with no moment on V to Ni or in an f shell in our tests, it told rightly whether a magnet has a net moment or is an antiferromagnet in 4 of 7, gave moments to 7 of 18 that have no magnetic order, and made weak magnets' moments several times too large. Its competing phases and elements may have used any of our builds. Put on one zero, their energies agreed within 0.13 meV per atom in nine of ten, but about one magnetic run in fifty ended in another state."}, "notes": ["The moments are spins alone, and a site's is that within a sphere whose radius is about 0.4 of its atom's shortest bond.", "A label such as Y1 counts that element's sites, in the structure's order.", "r²SCAN can give a metal moments that are too large, or that the real one lacks, and can choose the wrong order."], "caution": "Some of these results are doubtful; see the notes after them.", "structure": {"cell": {"a": 5.579, "b": 3.646, "c": 18.276}, "sites": [["Y", "2a", 0, 0, 0], ["Y", "2a", 0, 0, 0.3218], ["Y", "2a", 0, 0, 0.6564], ["Y", "2b", 0.5, 0, 0.2052], ["Y", "2b", 0.5, 0, 0.8792], ["In", "2b", 0.5, 0, 0.5477]], "relaxed_in": "r²SCAN", "starting_structure": "a calculated one from the Alexandria database"}, "values": {"magnetic_order": "antiferromagnetic", "kind_of_order_is_decided_in_this_method": true, "net_moment_μB_per_formula_unit": 0.0, "site_moments_μB": {"Y1": [0.22, -0.22], "Y2": [0.15, -0.15], "Y3": [0.09, -0.09], "Y4": [0.31, -0.31, 0.0], "Y5": [0.08, -0.08, 0.0], "In": [0.05, -0.05, 0.0]}, "list_of_orders": [{"order": "spins opposed in all of the Y2–Y4 pairs at 3.48 Å, none of the Y1–Y2 pairs at 3.76 Å, half of the Y1–Y1 pairs at 5.54 Å and half of the Y2–Y2 pairs at 5.54 Å", "energy_meV_per_magnetic_atom": -18.8}, {"order": "spins opposed in all of the Y1–Y2 pairs at 3.76 Å, all of the Y1–Y1 pairs at 5.54 Å, all of the Y2–Y2 pairs at 5.54 Å and all of the Y1–Y3 pairs at 6.31 Å", "energy_meV_per_magnetic_atom": -5.1}, {"order": "spins opposed in all of the Y2–Y2 pairs at 5.54 Å", "energy_meV_per_magnetic_atom": -4.7}, {"order": "parallel spins", "energy_meV_per_magnetic_atom": 0}]}, "ground_state": {"method": "r²SCAN", "program": "dft", "energy_above_hull_meV_per_atom": 94}, "notes_on_the_results": {"notes": ["By their coarse meshes of k-points, the list's energies can be several meV off.", "Another structure of this formula, one from Alexandria in space group Cmmm, lies 27 meV per atom below the crystal.", "Spins are parallel out to 4.67 Å, and opposed in half of the Y1–Y1 pairs at 5.58 Å and in none of the Y1–Y4 pairs at 5.93 Å.", "This is the lowest state found from 14 collinear starts. The list's distances and energies, per magnetic atom, are from rougher runs with fewer k-points, on the structure relaxed from parallel spins. The order that ends lowest has half of Y1–Y1 at 5.54 Å opposed. With the two compared states relaxed and with the full k-points, this state lies 22 meV per magnetic atom below parallel spins. The list leaves out further states, from −2.5 up. The atoms that count as magnetic here are 3/10 of the Y.", "In its magnetic order, a distortion shifts atoms by up to 0.02 Å, which is averaged out in the structure that is given."]}}